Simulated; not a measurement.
{"series": "Loss of PF3 from Cr(PF3)ₙ as a neutral molecule, in the gas", "what_changes": "the number of ligands, n", "about": "These values are gathered from the members' own records, and the series may have further members that aren't given here. A pair of members is compared in the methods that have both. The methods disagree on it if two put it in opposite orders, each by more than any stated margin, and it's otherwise too close to tell if one is within that margin. Signs are counted likewise. A percentage is null where the mean size is within the margin. Agreement between methods doesn't show that they're right.", "quantities": [{"quantity": "the reaction's enthalpy at 298 K, in kJ/mol", "methods_and_checks": ["Single points, in Gaussian bases, on PBE0-D3(BJ) structures, with shared vibrational and spin–orbit terms. CCSD(T) is in a triple-zeta basis, with MP2's correction to quadruple zeta. A member may never have been made. The check that follows covers only the members that are marked as within it. On 25 measured binding enthalpies of neutral ligands (mostly CO on transition metals, and amines and ethers on group 13), ωB97M-V is off by a mean of 13 kJ/mol (12%), and misses the marks that were set beforehand."], "members": [{"member": "Cr(PF3)6", "note": "It's within the check. ", "ωB97M-V": 188.4, "PBE0-D3(BJ)": 202.4, "r²SCAN-D4": 206.8, "ωB97M(2)": 227.1}, {"member": "Cr(PF3)5", "note": "It's within the check.", "ωB97M-V": 158.8, "PBE0-D3(BJ)": 176.6, "r²SCAN-D4": 182.5, "ωB97M(2)": 188.5, "CCSD(T)": 173.8}, {"member": "Cr(PF3)4", "note": "It's within the check. ωB97M-V's reaction energy is 50 kJ/mol below CCSD(T)'s 183 (both electronic), so the main value is unsure. The methods disagree on the spin of Cr(PF3)3: the singlet is lower in r²SCAN-D4 and ωB97M(2). Every value is for the quintet. Its own record has more doubts.", "ωB97M-V": 123.6, "PBE0-D3(BJ)": 120.4, "r²SCAN-D4": 162.7, "ωB97M(2)": 238.3, "CCSD(T)": 174.0}, {"member": "Cr(PF3)3", "note": "It's within the check. The methods disagree on the spin of Cr(PF3)3: the singlet is lower in r²SCAN-D4 and ωB97M(2). Every value is for the quintet. CCSD(T) is unsure for Cr(PF3)2, whose T1 diagnostic is 0.051.", "ωB97M-V": 90.1, "PBE0-D3(BJ)": 110.4, "r²SCAN-D4": 124.3, "ωB97M(2)": 121.8, "CCSD(T)": 108.5}], "agreement": {"margin": 4.0, "all methods": {"on_each_member's_sign": {"agree": 4, "disagree": 0}, "on_each_pair's_order": {"agree": 4, "disagree": 2}}, "PBE0-D3(BJ) against ωB97M-V": {"on_each_member's_sign": {"agree": 4, "disagree": 0}, "on_each_pair's_order": {"agree": 6, "disagree": 0}, "mean_difference": 12.2, "mean_absolute_difference_as_percent_of_the_mean_size": 9.9, "mean_absolute_difference_in_changes_between_members_as_percent_of_their_mean_size": 22.5}, "r²SCAN-D4 against ωB97M-V": {"on_each_member's_sign": {"agree": 4, "disagree": 0}, "on_each_pair's_order": {"agree": 6, "disagree": 0}, "mean_difference": 28.8, "mean_absolute_difference_as_percent_of_the_mean_size": 20.6, "mean_absolute_difference_in_changes_between_members_as_percent_of_their_mean_size": 22.0}, "ωB97M(2) against ωB97M-V": {"on_each_member's_sign": {"agree": 4, "disagree": 0}, "on_each_pair's_order": {"agree": 4, "disagree": 2}, "mean_difference": 53.7, "mean_absolute_difference_as_percent_of_the_mean_size": 38.3, "mean_absolute_difference_in_changes_between_members_as_percent_of_their_mean_size": 79.4}, "CCSD(T) against ωB97M-V": {"on_each_member's_sign": {"agree": 3, "disagree": 0}, "on_each_pair's_order": {"agree": 2, "disagree": 0, "too_close_to_tell": 1}, "mean_difference": 27.9, "mean_absolute_difference_as_percent_of_the_mean_size": 22.5, "mean_absolute_difference_in_changes_between_members_as_percent_of_their_mean_size": 51.5}}}, {"quantity": "the length of the bond that breaks, in Å", "methods_and_checks": ["Relaxed in PBE0-D3(BJ), in the DFT code. On 33 measured gas-phase bond lengths, PBE0-D3(BJ) is off by a mean of 0.009 Å (0.5%), and passes the marks that were set beforehand."], "members": [{"member": "Cr(PF3)6", "PBE0-D3(BJ)": 2.191}, {"member": "Cr(PF3)5", "PBE0-D3(BJ)": 2.202}, {"member": "Cr(PF3)4", "PBE0-D3(BJ)": 2.206}, {"member": "Cr(PF3)3", "PBE0-D3(BJ)": 2.303}]}]}